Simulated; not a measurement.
{"formula": "CdAs2", "space_group": "Pna2_1", "property": "lattice thermal conductivity", "of": {"temperature_K": 300}, "method": {"name": "the phonons' Boltzmann equation with three-phonon, four-phonon and isotope scattering, and wave-like tunnelling between branches, on forces from r²SCAN+rVV10", "program": "The DFT code, phono3py 4.13 and FourPhonon 1.3, with our own scripts for the force constants", "known_error": "In our test of r²SCAN near 300 K on 44 crystals that are bonded in three dimensions, it lay typically 13% above single crystals' measured values and 50% above polycrystals', and one in ten was off by a factor of 2."}, "notes": ["The conductivity is a mean over directions, for the perfect lattice as it is at 0 K, whether or not that survives to this temperature.", "The force constants were fitted to the forces in 118 randomly displaced supercells, with Born charges found by perturbation theory with r²SCAN.", "The strongest bonds set the cubic forces' share, which says little of a loosely held atom.", "The carriers' medians are weighted by the heat that each mode carries, and that of the free path needn't be the product of the other two. These medians follow whichever modes still carry the heat, so more scattering can raise them.", "Branches are counted from the lowest at each wavevector.", "The phonons' mesh has 847 wavevectors, and a listed mode's share of the heat is that of all its equivalent wavevectors together. The modes nearest Γ also stand for the longer waves that the mesh misses, so their shares, and those of the lowest frequencies, depend on the mesh.", "Tunnelling between branches is in the conductivity, and is left out of the shares of the heat and of the medians.", "An element's sites are numbered in the order in which the structure lists them.", "Wavevectors q are in the reciprocal axes of the conventional cell.", "The remaining notes are on the crystal's structure and ground state.", "The gap in r²SCAN+rVV10 is typically 20 to 30% too narrow, by our tests."], "caution": "The crystal's structure or ground state is in some doubt; see the notes after the results.", "structure": {"cell": {"a": 10.315, "b": 5.673, "c": 5.546}, "sites": [["Cd", "4a", 0.1514, 0.1091, 0], ["As", "4a", 0.0061, 0.7428, 0.1541], ["As", "4a", 0.1292, 0.434, 0.3407]], "relaxed_in": "r²SCAN+rVV10", "starting_structure": "a calculated one from the Alexandria database"}, "values": {"conductivity_W_per_m_K": 4.5, "conductivity_by_axis_W_per_m_K": {"a": 4.6, "b": 4.2, "c": 4.7}, "isotopically_pure_conductivity_W_per_m_K": 4.5, "conductivity_in_100_nm_grains_W_per_m_K": 1.9, "conductivity_by_axis_within_one_100_nm_grain_W_per_m_K": {"a": 1.9, "b": 1.8, "c": 2.1}, "frequency_below_which_heat_is_carried_in_100_nm_grains_cm-1": {"50%": 37, "90%": 100}, "percent_of_heat_by_the_lowest_three_branches_in_100_nm_grains": 57, "lattice_thermal_diffusivity_mm2_per_s": 3.1, "isochoric_heat_capacity_MJ_per_m3_K": 1.45, "heat_carriers": {"median_free_path_nm": 170, "median_speed_km_per_s": 1.9, "median_lifetime_ps": 77, "percent_of_heat_capacity_that_carries_half_the_heat": 0.37}, "frequency_below_which_heat_is_carried_cm-1": {"50%": 26, "90%": 78}, "percent_of_heat_by_frequency_cm-1": {"0 to 10": 5, "10 to 20": 32, "20 to 30": 23, "30 to 40": 17, "40 to 50": 8, "50 to 60": 2, "60 to 70": 1, "70 to 80": 2, "80 to 90": 3, "90 to 100": 2, "over 100": 4}, "percent_of_heat_by_branch": {"1": 31, "2": 28, "3": 20, "4": 5, "5": 4, "6": 0, "7 to 36": 13}, "modes_that_carry_the_most_heat": [{"branch": 1, "at": "q = (1/7, 0, 1/11)", "equivalent_wavevectors": 4, "frequency_cm-1": 14, "speed_km_per_s": 1.8, "lifetime_ps": 390, "percent_of_heat": 2.8}, {"branch": 3, "at": "q = (0, 0, 1/11)", "equivalent_wavevectors": 2, "frequency_cm-1": 20, "speed_km_per_s": 3.6, "lifetime_ps": 140, "percent_of_heat": 2.5}, {"branch": 1, "at": "q = (1/7, 0, 0)", "equivalent_wavevectors": 2, "frequency_cm-1": 9, "speed_km_per_s": 2.0, "lifetime_ps": 580, "percent_of_heat": 2.5}, {"branch": 2, "at": "q = (1/7, 0, 0)", "equivalent_wavevectors": 2, "frequency_cm-1": 10, "speed_km_per_s": 2.0, "lifetime_ps": 570, "percent_of_heat": 2.5}, {"branch": 3, "at": "q = (1/7, 0, 0)", "equivalent_wavevectors": 2, "frequency_cm-1": 18, "speed_km_per_s": 3.9, "lifetime_ps": 140, "percent_of_heat": 2.4}, {"branch": 3, "at": "q = (1/7, 0, 1/11)", "equivalent_wavevectors": 4, "frequency_cm-1": 27, "speed_km_per_s": 3.7, "lifetime_ps": 83, "percent_of_heat": 2.4}, {"branch": 3, "at": "q = (1/7, 1/11, 1/11)", "equivalent_wavevectors": 8, "frequency_cm-1": 35, "speed_km_per_s": 3.5, "lifetime_ps": 49, "percent_of_heat": 2.4}, {"branch": 1, "at": "q = (1/7, 1/11, 1/11)", "equivalent_wavevectors": 8, "frequency_cm-1": 16, "speed_km_per_s": 1.7, "lifetime_ps": 190, "percent_of_heat": 2.2}], "heat_capacity_weighted_anharmonic_linewidth_percent_of_frequency": 1.5, "cubic_forces_at_classical_thermal_displacements_percent_of_harmonic": 19, "four_phonon_percent_of_heat_carrying_phonons_scattering": 13, "tunnelling_percent_of_conductivity": 2}, "ground_state": {"method": "r²SCAN+rVV10", "program": "dft", "energy_above_hull_meV_per_atom": 24, "magnetic_order": "none"}, "notes_on_the_results": {"notes": ["The conductivity would be 15% higher without four-phonon scattering, and 1% lower in the relaxation-time approximation.", "Our own correction for the longest sound waves, which phono3py's mesh samples poorly, gives 16% of the conductivity.", "The grains' walls are taken to scatter every phonon. The conductivity in grains includes 0.07 W/(m K) of tunnelling, which was calculated again with the walls' scattering added to the modes' widths. The values by axis within one grain include tunnelling.", "By the fitted force constants, the lowest optical mode at Γ is 40 cm⁻¹, moving the atoms mostly along c, with 60% of its kinetic energy on As (36% on As1 and 24% on As2) and 40% on Cd; and the lowest mode of the waves that double the cell, at q = (1/2, 0, 0), is 28 cm⁻¹, with 55% of its kinetic energy on As (28% on As2 and 27% on As1) and 45% on Cd. Under 40 cm⁻¹ the fit can be off by tens of cm⁻¹, and can hide a weak instability. A mode can be low because its atoms are heavy, so these shares needn't show which atom is held most loosely.", "A separate calculation of its harmonic spectrum, by frozen waves, found no imaginary mode at its own wavevectors.", "The remaining notes are on the crystal's structure and ground state.", "The crystal lies 24 meV per atom above another structure of this formula, one from the Materials Project in space group I4_122."]}, "run_times": {"this_property": ["Drawing of randomly displaced supercells: 1 s on 4 vCPUs (Intel Xeon).", "r²SCAN+rVV10 single point, 122 runs: from 11 s (36 atoms, 6 k-points) to 62 s (60 atoms, 2×2×2 k-mesh) on 16 vCPUs, summing to 47 min.", "r²SCAN DFPT permittivity and Born charges with their ground state (12 atoms, 64 k-points, further k-points of its own for the field's response): 57 s on 16 vCPUs (AMD EPYC).", "phono3py and FourPhonon, phonon Boltzmann transport with three-phonon scattering and randomly sampled four-phonon processes, after a fit of force constants to given forces (12 atoms, 847 three-phonon q-points): 4.8 min on 16 vCPUs (Intel Xeon).", "Together these used 14 vCPU-hours."]}}